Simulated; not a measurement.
{"material": "amorphous Hf₅₇Zr₃₇Sc₆ oxide", "family": "amorphous high-κ oxides", "design": {"base": "Hf", "second": "Zr", "second_percent": 37, "third": "Sc", "third_percent": 6, "fourth": null, "fourth_percent": 0, "nitrogen": 0}, "nominal_atomic_percent": {"Hf": 19.19, "O": 66.33, "Sc": 2.02, "Zr": 12.46}, "method": "One cell of this glass, which learned potentials quenched from the melt and DFT then relaxed. One cell's values scatter about the glass's. Springs kept the hot anions from pairing. So fast a quench leaves more disorder than a real glass has, and the composition may really crystallise or unmix. VASP then calculated the cells in r²SCAN+rVV10 at one k-point, without spin. A cell counts as relaxed if no force is over 0.15 eV/Å. A learned potential proposes how the ions follow a strain or a field, and directions in which it slides are pinned. That can leave one cell's modulus a fifth too high. The moduli are Voigt's averages, an upper bound. Neighbours are counted within 1.32 times the cation's usual distance to its three nearest anions, and their means are over the cations. The mean bond length averages each kind of bond's median. The formation energy is from the elements' crystals and molecules, whose runs had their own cutoff and k-meshes, with no correction. The electrons' responses are plain r²SCAN's. The spectrum is of independent electrons on a finer mesh, with the empty bands raised by HSE06's shift. Tauc's line is fitted where α is 30,000 to 200,000 per cm, and no gap is given where it ends well below the cells' lowest transitions. The index is at 633 nm, from ε∞ in a finite field, with that spectrum's dispersion.", "check_against_measurements": {"summary": "Against measurements on dense films and bulk glasses of oxides and oxynitrides, this method's mean error, and its root-mean-square error in a change, were: density 1% low and 5% (45 cases); Young's modulus 18% low and 21% (29 cases); index 1% high and 3% (34 cases); dielectric constant κ 3% low and 37% (76 cases); Tauc gap 13% low and 23% (31 cases, and 1 with no value). Over amorphous materials of all sorts, they were 1% high and 2% for 50 bond lengths, and 1% high and 13% for 53 coordination numbers. No formation energy or thermal conductivity was compared.", "properties": {"density": {"bar": "met", "least_change_taken_as_resolved": "12%"}, "Young's modulus": {"bar": "missed, with an error in a change of 21% (23% among films), against a bar of 11% and 64% for predicting no change", "least_change_taken_as_resolved": "26%"}, "refractive index": {"bar": "missed, with an error in a change of 4.1% among films, against a bar of 3.5% and 19% for predicting no change", "least_change_taken_as_resolved": "7%"}, "dielectric constant κ": {"bar": "missed, with an error in a change of 37% (45% among films), against a bar of 15% and 90% for predicting no change", "least_change_taken_as_resolved": "57%"}, "Tauc gap": {"bar": "missed, with an error in a change of 23%, against a bar of 9% and 39% for predicting no change", "least_change_taken_as_resolved": "26%"}, "mean bond length": {"bar": "missed, with an error in a change of 2.7% among films, against a bar of 2% and 22% for predicting no change", "least_change_taken_as_resolved": "4%"}, "mean coordination number": {"bar": "missed, with an error in a change of 13% (15% among films), against a bar of 10% and 69% for predicting no change", "least_change_taken_as_resolved": "17%"}}}, "known_limit": "In the comparison with measurements, five of nine films with much La or Zr had a calculated κ of 1.6 to 1.8 times the measured one, though two of LaLuO₃ had a third too little. So a rise in κ that comes from adding either may not be real.", "atoms_in_the_cell": {"Hf": 19, "O": 65, "Sc": 2, "Zr": 12}, "density_g_per_cm3": 7.819, "youngs_modulus_gpa": 159.151, "mean_coordination": 6.697, "mean_bond_length_angstrom": 2.123, "formation_energy_ev_per_atom": -3.717, "bulk_modulus_gpa": 149.883, "shear_modulus_gpa": 60.147, "failures": [], "structure_from_the_learned_potential": {"cubic_cell_side_angstrom": 10.639, "positions_angstrom": {"Hf": [[0.666, 7.684, 7.421], [10.085, 2.204, 4.848], [4.444, 10.272, 3.775], [7.065, 1.048, 10.538], [6.059, 8.459, 9.382], [3.45, 10.388, 9.645], [1.852, 0.036, 6.913], [6.366, 4.759, 9.07], [1.113, 4.297, 2.043], [4.501, 5.165, 4.31], [4.177, 7.554, 6.868], [6.589, 9.977, 5.963], [7.587, 4.214, 4.756], [7.649, 2.248, 7.337], [9.9, 10.32, 8.884], [3.559, 8.009, 1.646], [2.101, 4.635, 6.779], [9.881, 1.304, 1.578], [2.568, 2.307, 4.293]], "O": [[5.745, 2.102, 0.887], [1.016, 5.752, 3.502], [9.285, 6.999, 7.544], [1.174, 3.235, 5.505], [4.762, 9.183, 5.514], [9.656, 0.653, 3.444], [8.854, 3.221, 3.678], [6.112, 0.758, 7.2], [6.163, 8.36, 7.28], [8.395, 2.358, 0.851], [0.557, 1.231, 8.238], [3.068, 6.205, 5.493], [3.204, 1.125, 8.065], [4.8, 5.933, 8.246], [10.513, 9.624, 7.041], [3.088, 8.829, 3.531], [6.386, 2.868, 5.726], [3.702, 3.628, 5.581], [3.488, 0.892, 5.455], [4.145, 8.709, 8.619], [8.132, 8.748, 5.733], [8.599, 6.002, 4.8], [5.191, 9.15, 2.136], [9.924, 5.085, 1.785], [8.299, 3.675, 8.875], [7.431, 6.971, 2.719], [3.728, 1.328, 2.831], [9.922, 5.562, 9.575], [8.363, 1.061, 8.91], [4.953, 4.585, 0.067], [8.123, 9.155, 9.136], [9.14, 3.296, 6.284], [9.045, 8.808, 3.316], [0.264, 2.835, 0.394], [10.578, 10.543, 0.253], [2.69, 9.595, 0.719], [5.915, 2.898, 8.425], [5.608, 6.364, 5.539], [0.523, 5.841, 6.475], [7.452, 4.949, 6.939], [8.048, 10.556, 1.192], [8.618, 0.791, 5.919], [2.173, 6.999, 0.366], [5.555, 10.354, 10.037], [3.157, 3.87, 2.988], [10.554, 8.244, 9.348], [4.243, 6.38, 2.698], [0.85, 0.596, 5.204], [9.629, 7.64, 1.066], [3.022, 1.614, 10.615], [7.045, 7.927, 0.5], [0.066, 7.982, 5.086], [4.764, 7.169, 0.134], [7.456, 5.231, 0.234], [0.967, 8.082, 2.535], [2.386, 4.234, 0.394], [1.774, 9.668, 8.754], [0.661, 3.886, 8.111], [2.295, 8.601, 6.327], [6.498, 10.346, 3.949], [7.125, 6.68, 8.794], [6.155, 4.606, 3.276], [2.34, 6.543, 8.09], [0.818, 2.491, 2.974], [3.098, 3.845, 8.423]], "Sc": [[9.168, 4.08, 0.124], [4.661, 2.232, 6.942]], "Zr": [[9.712, 9.833, 4.964], [1.636, 2.616, 9.352], [4.021, 2.835, 1.214], [9.596, 4.907, 7.635], [3.33, 5.733, 9.786], [7.478, 6.934, 6.504], [6.154, 6.081, 1.494], [9.666, 6.807, 3.08], [0.779, 8.578, 0.589], [8.794, 7.25, 9.885], [7.307, 9.046, 2.308], [1.811, 7.481, 4.369]]}}, "structure_relaxed_by_dft": {"cubic_cell_side_angstrom": 10.605, "positions_angstrom": {"Hf": [[0.672, 7.649, 7.422], [10.044, 2.204, 4.817], [4.448, 10.258, 3.783], [7.016, 1.069, 10.487], [6.025, 8.412, 9.371], [3.45, 10.355, 9.613], [1.855, 0.021, 6.874], [6.361, 4.752, 9.044], [1.099, 4.289, 2.033], [4.467, 5.132, 4.288], [4.173, 7.55, 6.83], [6.597, 9.967, 5.97], [7.534, 4.176, 4.75], [7.627, 2.237, 7.328], [9.863, 10.289, 8.832], [3.477, 8.002, 1.688], [2.109, 4.619, 6.743], [9.818, 1.306, 1.563], [2.537, 2.282, 4.286]], "O": [[5.724, 2.076, 0.943], [0.989, 5.707, 3.502], [9.26, 6.981, 7.502], [1.149, 3.241, 5.486], [4.766, 9.181, 5.532], [9.609, 0.644, 3.432], [8.774, 3.176, 3.648], [6.067, 0.775, 7.204], [6.164, 8.35, 7.275], [8.349, 2.364, 0.814], [0.555, 1.226, 8.187], [3.074, 6.168, 5.48], [3.182, 1.11, 8.046], [4.808, 5.932, 8.212], [10.486, 9.57, 6.989], [3.107, 8.822, 3.599], [6.323, 2.874, 5.74], [3.678, 3.601, 5.555], [3.451, 0.878, 5.459], [4.12, 8.663, 8.588], [8.1, 8.693, 5.661], [8.564, 5.949, 4.804], [5.159, 9.113, 2.159], [9.868, 5.056, 1.797], [8.292, 3.67, 8.843], [7.414, 6.95, 2.736], [3.691, 1.332, 2.834], [9.908, 5.562, 9.534], [8.346, 1.059, 8.877], [4.949, 4.57, 0.072], [8.091, 9.123, 9.111], [9.092, 3.284, 6.252], [9.066, 8.783, 3.246], [0.259, 2.823, 0.394], [10.526, 10.522, 0.235], [2.695, 9.596, 0.714], [5.924, 2.854, 8.484], [5.593, 6.354, 5.505], [0.529, 5.837, 6.426], [7.408, 4.92, 6.931], [8.005, 10.536, 1.177], [8.563, 0.768, 5.928], [2.176, 7.015, 0.249], [5.528, 10.308, 10.012], [3.116, 3.865, 2.982], [10.503, 8.228, 9.298], [4.187, 6.351, 2.699], [0.842, 0.61, 5.178], [9.657, 7.609, 1.078], [3.026, 1.616, 10.579], [7.028, 7.907, 0.521], [0.049, 7.938, 4.964], [4.738, 7.154, 0.166], [7.442, 5.24, 0.236], [1.238, 7.981, 2.419], [2.375, 4.23, 0.371], [1.762, 9.618, 8.725], [0.68, 3.893, 8.091], [2.276, 8.556, 6.296], [6.497, 10.343, 3.958], [7.114, 6.66, 8.771], [6.122, 4.59, 3.26], [2.341, 6.493, 8.039], [0.782, 2.487, 2.971], [3.142, 3.776, 8.341]], "Sc": [[9.146, 4.081, 0.121], [4.621, 2.264, 6.984]], "Zr": [[9.68, 9.795, 4.926], [1.643, 2.6, 9.306], [4.006, 2.836, 1.225], [9.574, 4.9, 7.595], [3.331, 5.734, 9.751], [7.438, 6.912, 6.493], [6.115, 6.07, 1.5], [9.597, 6.757, 3.126], [0.796, 8.57, 0.538], [8.763, 7.235, 9.887], [7.276, 9.035, 2.316], [1.821, 7.429, 4.351]]}}, "run_times": ["melt and quench on the learned potential PET-MAD-S 1.6 (with VASP's single points, to correct its pressure), 6 runs (98 to 101 atoms): 8,132 to 14,380 s each on 4 vCPUs (AMD EPYC).", "r²SCAN+rVV10 relaxation in VASP, 6 runs (98 to 101 atoms): 309 to 1,161 s each on 16 vCPUs (AMD EPYC, Intel Xeon).", "r²SCAN response to a field in VASP, 4 runs (98 to 101 atoms): 1,836 to 2,621 s each on 16 vCPUs (AMD EPYC).", "r²SCAN+rVV10 force constants in VASP, 4 runs (98 to 101 atoms): 528 to 753 s each on 16 vCPUs (AMD EPYC, Intel Xeon).", "r²SCAN+rVV10 elastic constants in VASP, 6 runs (98 to 101 atoms): 804 to 3,508 s each on 16 vCPUs (AMD EPYC, Intel Xeon).", "HSE06 levels in VASP, 4 runs (98 to 101 atoms): 198 to 894 s each on 16 vCPUs (AMD EPYC, Intel Xeon).", "r²SCAN optical spectrum in VASP, 4 runs (98 to 101 atoms): 954 to 1,308 s each on 16 vCPUs (AMD EPYC)."]}